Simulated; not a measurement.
{"formula": "Sn3VBr8", "space_group": "R-3m", "property": "relaxed structure and formation energy", "method": {"name": "r²SCAN+U+rVV10 (U = 1 eV on V)", "program": "our DFT code", "known_error": "On oxides and halides with a U in our tests, it missed measured formation enthalpies by 0.03 eV per atom and volumes by 2% on average. Its competing phases and elements may have used any of our builds. Put on one zero, their energies agreed within 0.13 meV per atom in nine of ten, but about one magnetic run in fifty ended in another state."}, "notes": ["A learned potential took the relaxation's first steps, and DFT finished it. No distortion of lower symmetry was looked for, except any that an order of spins or orbitals brings, so the crystal may be unstable against one.", "The values with spin–orbit coupling rest on a further run, with no atom moved and the spins started along c. All the others leave it out. In our tests on six compounds, our DFT code and VASP differed by 0.01 eV per atom on average in the coupling's effect on the formation energy.", "The hull is built from a list of measured and predicted phases of these elements, in the same method. Most of those were relaxed by a learned potential and then loosely by DFT, which in a few left the potential's cell as it was.", "The energies of the metals with a U, and of O₂, F₂ and Cl₂, each have a shift that is fitted to measured formation enthalpies.", "A label such as Br1 counts that element's sites, in the structure's order.", "Our list of phases has no other structure of this formula, so none was compared.", "Its gap is called direct or indirect in the zone of the magnetic cell, which is twice as large as the crystal's primitive cell and folds its bands.", "In our tests on five chlorides and bromides, the gap in r²SCAN with a U was up to 1.5 eV too narrow.", "r²SCAN+U+rVV10 can choose the wrong magnetic order, or give one to a crystal that really has none."], "values": {"formation_energy_eV_per_atom": -0.869, "energy_above_hull_meV_per_atom": 57, "band_gap_eV": 2.04, "gap_is_direct": true, "least_direct_gap_eV": 2.04, "density_g_per_cm3": 4.5, "volume_Å3_per_atom": 32.21, "magnetic_order": "antiferromagnetic", "kind_of_order_is_decided_in_this_method": true, "net_moment_μB_per_formula_unit": 0.0, "formation_energy_with_spin_orbit_eV_per_atom": -0.859, "band_gap_with_spin_orbit_eV": 1.99, "dimensions_of_bonding": 2, "is_polar": false, "nearest_neighbours_Å": {"V–Br": 2.69, "Sn–Br": 2.96}, "neighbours": {"Sn": "6 Br (2 at 2.96 and 4 at 2.99 Å) [SnBr₆ octahedron, angles 79 to 101°]", "V": "6 Br at 2.69 Å [VBr₆ octahedron]", "Br1": "3 Sn at 2.96 Å", "Br2": "1 V at 2.69 Å and 2 Sn at 2.99 Å"}, "lowest_mixture_of_other_formulas": [{"formula": "SnBr2", "space_group": "Pnma", "share_of_atoms": 0.75, "formation_energy_eV_per_atom": -0.832, "structure_is_from": "the Materials Project"}, {"formula": "VBr2", "space_group": "P-3m1", "share_of_atoms": 0.25, "formation_energy_eV_per_atom": -1.209, "structure_is_from": "the Materials Project"}], "energy_above_that_mixture_meV_per_atom": 57}, "structure": {"cell": {"a": 8.4, "c": 18.975}, "sites": [["Sn", "9d", 0.5, 0, 0.5], ["V", "3b", 0, 0, 0.5], ["Br", "6c", 0, 0, 0.2562], ["Br", "18h", 0.1505, 0.8495, 0.5825]], "relaxed_in": "r²SCAN+U+rVV10 (U = 1 eV on V)", "before_relaxation": {"source": "a calculated one from the Alexandria database", "space_group": "R-3m", "cell": {"a": 8.522, "c": 20.875}, "sites": [["Sn", "9d", 0.5, 0, 0.5], ["V", "3b", 0, 0, 0.5], ["Br", "6c", 0, 0, 0.249], ["Br", "18h", 0.1484, 0.8516, 0.5739]]}}, "notes_on_the_results": {"notes": ["Through its 6 Br, Sn shares edges with 4 Sn and 2 V. Through its 6 Br, V shares edges with 6 Sn.", "The strongest bonds, judged by their lengths, form layers, and the shortest contact between those is Br–Br at 3.76 Å.", "The formation energy is relative to grey Sn, V's fitted energy and solid Br₂.", "The spins lie 8.0 Å or more apart and hardly couple, so they would be paramagnetic at all but the lowest temperatures.", "Occupations of the d shells' natural orbitals, out of 1 for each spin, with U = 1 eV on V: V, majority 0.99 × 3, 0.16 × 2 and minority 0.12 × 2, 0.03 × 3."]}, "run_times": {"relaxation_and_ground_state": ["The learned potential PET-OMat, first guess at the structure, which DFT may not use (12 atoms): 9 s on 4 vCPUs (AMD EPYC).", "Our DFT code, r²SCAN+U+rVV10 single point, 4 runs (12 atoms, spin-polarised): from 5 s (3×3×3 k-mesh, light settings) to 31 s (4×4×4 k-mesh, light settings) on 4 vCPUs, summing to 49 s.", "Our DFT code, r²SCAN+U+rVV10 single point, 6 runs (24 atoms, spin-polarised, light settings): from 5 s (16 k-points) to 14 s (32 k-points) on 16 vCPUs (Intel Xeon), summing to 68 s.", "Our DFT code, r²SCAN+U+rVV10 relaxation, 5 runs (spin-polarised): from 6 s (12 atoms, 3×3×3 k-mesh, 2 steps) to 20 s (12 atoms, 3×3×3 k-mesh, 7 steps) on 16 vCPUs, summing to 64 s.", "Our DFT code, r²SCAN+U+rVV10 single point (12 atoms, 3×3×3 k-mesh, light settings): 46 s on 4 vCPUs (Intel Xeon).", "Our DFT code, r²SCAN+U+rVV10 single point with band energies, 4 runs (24 atoms, spin-polarised): from 15 s (12 k-points, bands at 11 k-points) to 62 s (64 k-points, bands at 55 k-points) on 16 vCPUs, summing to 2.3 min.", "Our DFT code, r²SCAN+U+rVV10+SOC single point with band energies (24 atoms, 12 k-points, bands at 11 k-points): 30 s on 16 vCPUs (AMD EPYC).", "Together these used 87 vCPU-minutes."]}}